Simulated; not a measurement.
{"formula": "ZrCuGeP", "space_group": "P4/nmm", "property": "surface energy and work function", "of": {"face": "(0 0 1)", "terminations": ["2 Cu, with P at 1.59 Å beneath it as cut", "P, with Zr at 0.95 Å beneath it as cut"]}, "method": {"name": "r²SCAN on a slab", "program": "dft", "known_error": "In our r²SCAN tests, work functions were 0.2 eV too low on average and up to 0.7 (37 faces of 16 crystals), and five elements' mean surface energies within 21% of measurement; compounds' are untested."}, "notes": ["The surface stress is rough: in our test on one face of a metal, it went from 0.8 to 1.9 N/m with the mesh and the thickness.", "The cut breaks 30.3 Cu–P (2.41 Å) and 30.3 Zr–Cu (3.12 Å) bonds per nm², for the two new faces together.", "The slab's two sides differ, so its energy and stress are their means, and any pair of numbers is in the order of the terminations.", "The slab is bare and stoichiometric. A learned potential (PET-OMat) chose its cut and starting positions, from which r²SCAN relaxed it, with its middle held. A reconstruction may have been missed, and no other thickness was tried."], "structure": {"origin_choice": 2, "cell": {"a": 3.636, "c": 9.502}, "sites": [["Zr", "2c", 0.25, 0.25, 0.2665], ["Cu", "2a", 0.75, 0.25, 0], ["Ge", "2b", 0.75, 0.25, 0.5], ["P", "2c", 0.25, 0.25, 0.8331]], "relaxed_in": "r²SCAN", "starting_structure": "a calculated one from the Alexandria database", "slab": {"atoms": 16, "thickness_A": 19.0, "surface_cell": {"a": 3.64, "b": 3.64, "gamma": 90.0}}}, "values": {"mean_surface_energy_J_per_m2": 1.63, "work_function_eV": [4.78, 5.29], "mean_tensile_surface_stress_averaged_over_directions_N_per_m": 1.2, "outer_atoms_move_out_from_slab_middle_A": [{"Cu": -0.14}, {"P": -0.13}]}, "ground_state": {"method": "r²SCAN", "program": "dft", "energy_above_hull_meV_per_atom": 22, "magnetic_order": "none"}, "run_times": {"this_property": ["The learned potential PET-OMat, first guess at the structure, which DFT may not use (8 atoms): 7 s on 4 vCPUs (AMD EPYC).", "The learned potential PET-OMat, screening and relaxations of candidate slabs, 3 runs (at most 112 atoms): from 29 s (1 face) to 3.0 min (12 faces) on 16 vCPUs (AMD EPYC), summing to 4.0 min.", "r²SCAN relaxation in a fixed cell, 3 runs (cell with vacuum): from 28 s (24 atoms, 40 k-points, 6 steps) to 53 s (40 atoms, 32 k-points, 5 steps) on 16 vCPUs, summing to 1.9 min.", "r²SCAN single point, 2 runs (cell with vacuum): 22 s (24 atoms, 90 k-points) and 65 s (40 atoms, 55 k-points) on 16 vCPUs (AMD EPYC).", "r²SCAN single point, 4 runs: from 18 s (8 atoms, 1,575 k-points) to 84 s (8 atoms, 1,595 k-points) on 4 vCPUs, summing to 3.9 min.", "Together these used 2.2 vCPU-hours.", "These runs were for 3 cuts of its faces together."]}}